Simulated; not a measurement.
{"material": "amorphous Ge₃₁As₂₅Sb₁₃Te₃₁", "nominal_atomic_percent": {"As": 25.0, "Ge": 31.0, "Sb": 13.0, "Te": 31.0}, "how_its_cells_were_made": "A learned potential (a NEP) cooled 6 melts of about 100 atoms (starting temperature 1200 K) at 0.7 K/ps, under 0.3 GPa, and another, PET-MAD, annealed them. VASP, in r²SCAN+rVV10 without spin, then relaxed each glass's atoms and volume at 0 K. The melts were cooled under a load, which was chosen to bring six trial glasses near their measured densities. So fast a quench leaves more disorder than a real glass has, and the composition may really crystallise or unmix.", "cell": "Number 1 of 6. One cell's values scatter about the glass's.", "atoms_in_the_cell": {"As": 25, "Ge": 31, "Sb": 13, "Te": 31}, "structure": {"method": "A learned potential's quench, last relaxed in r²SCAN+rVV10 by our DFT code.", "cubic_cell_side_angstrom": 14.373, "positions_angstrom": {"As": [[5.28, 2.09, 2.74], [12.44, 10.89, 0.61], [10.67, 5.15, 11.98], [9.41, 2.23, 0.25], [9.85, 2.9, 11.37], [9.56, 9.93, 2.91], [12.31, 2.13, 3.1], [8.99, 6.0, 13.57], [14.35, 3.88, 6.39], [2.72, 3.82, 1.08], [7.34, 6.5, 11.81], [10.48, 3.09, 8.98], [0.79, 8.37, 10.06], [5.78, 8.36, 3.48], [12.26, 7.99, 12.47], [0.57, 11.61, 3.78], [9.35, 6.47, 10.28], [12.97, 11.85, 5.29], [9.32, 8.21, 1.07], [5.27, 1.28, 13.53], [3.65, 1.48, 1.0], [3.71, 4.73, 13.36], [4.04, 4.23, 3.2], [9.63, 8.1, 4.51], [7.13, 13.74, 2.11]], "Ge": [[7.37, 8.12, 5.31], [13.58, 5.85, 7.75], [7.93, 4.16, 0.37], [5.92, 3.6, 13.38], [8.85, 0.33, 6.08], [7.18, 10.51, 3.21], [14.32, 10.01, 1.98], [2.55, 11.22, 5.4], [8.01, 4.99, 2.68], [12.35, 5.74, 3.3], [5.73, 5.98, 2.65], [9.32, 11.65, 13.9], [9.98, 6.47, 2.72], [3.76, 8.89, 4.85], [9.41, 11.67, 9.06], [11.64, 8.56, 0.39], [13.92, 14.2, 12.62], [6.46, 12.02, 9.28], [12.41, 1.67, 9.43], [10.3, 8.57, 11.19], [3.85, 1.01, 4.48], [2.29, 6.79, 11.37], [2.55, 10.07, 10.35], [13.43, 7.61, 1.87], [10.69, 8.9, 6.77], [1.28, 3.5, 10.01], [2.82, 13.65, 9.51], [0.15, 2.18, 8.2], [7.49, 0.7, 0.07], [2.68, 7.79, 1.17], [9.88, 1.81, 2.63]], "Sb": [[1.48, 0.01, 7.28], [11.81, 3.62, 5.36], [6.86, 10.57, 6.3], [0.86, 7.96, 7.43], [1.35, 13.64, 2.06], [5.88, 14.17, 7.48], [4.99, 0.68, 10.09], [13.65, 10.31, 12.64], [4.53, 7.86, 7.32], [14.15, 12.09, 7.77], [2.7, 5.74, 6.87], [5.66, 12.72, 11.72], [11.82, 13.53, 8.78]], "Te": [[0.64, 6.78, 14.25], [2.07, 2.5, 12.28], [6.73, 11.49, 0.76], [9.7, 13.56, 2.69], [8.38, 1.31, 8.5], [11.03, 6.3, 7.38], [11.65, 0.65, 6.12], [6.93, 4.0, 10.99], [7.41, 9.53, 8.92], [13.74, 5.28, 10.31], [11.97, 12.48, 11.75], [13.25, 14.28, 0.88], [3.87, 11.42, 8.4], [3.42, 4.9, 9.45], [4.32, 12.82, 4.11], [8.24, 3.01, 4.39], [5.08, 6.99, 0.25], [11.52, 9.91, 9.3], [12.77, 4.0, 1.32], [12.84, 9.22, 5.21], [2.41, 10.36, 0.93], [1.96, 12.32, 11.67], [12.52, 2.1, 12.03], [4.33, 2.26, 6.7], [4.3, 8.65, 11.62], [8.32, 13.72, 12.3], [1.31, 1.42, 3.87], [8.26, 9.78, 12.24], [9.41, 11.89, 6.33], [6.75, 6.14, 6.8], [2.14, 7.13, 3.65]]}}, "density": {"method": "The volume that VASP's r²SCAN+rVV10 gave after the learned potential's quench.", "known_error": "It was about 4% under the measured density in 32 chalcogenide glasses and films.", "g_per_cm3": 5.4}, "thermal_conductivity": {"method": "Calculated by the harmonic theory of Allen and Feldman, in r²SCAN+rVV10 without spin, by our plane-wave PAW DFT code. That relaxed the cell's atoms again at its volume, to 0.003 eV/Å, and found its force constants by perturbation theory, at 300 eV and Γ. They were interpolated to 4×4×4 wavevectors. The long-ranged forces of the Born charges are left out in this cell, where the filled and empty levels at that k-point, which may be a defect's, lie within 0.5 eV, and the levels there are smeared by 0.05 eV. A mode's diffusivity sums its couplings to the others by the heat flux, and we gave that sum's delta function a Gaussian's standard deviation of 0.38 meV, which is four spacings of the lower half of the modes. The modes have Bose–Einstein statistics, and the structure is frozen at every temperature. Anharmonicity, the long free paths of sound waves, any electrons' heat and a film's interfaces are left out.", "known_error": "It usually reads low, and it failed its check on changes. For about 35 chalcogenide glasses and films at room temperature, it gave a median of about 0.75 of the measured value, and 0.6 to 1.15 for eight in ten. Most bulk selenides read about 0.7, as did Ge₂Sb₂Te₅, the best-measured film, while one laboratory's films and two Te-rich glasses mostly read high. It followed the changes among bulk Ge–Ga–Se glasses, but among like tellurides it did worse than assuming none. Other temperatures are unchecked, and many such glasses soften or crystallise below 600 K.", "at_300_k_w_per_m_k": 0.159, "along_x_y_and_z_at_300_k_w_per_m_k": [0.15, 0.177, 0.151], "by_temperature_w_per_m_k": {"100 K": 0.146, "150 K": 0.154, "200 K": 0.157, "250 K": 0.158, "300 K": 0.159, "400 K": 0.16, "500 K": 0.16, "600 K": 0.16}}, "run_times": ["r²SCAN+rVV10 relaxation, perturbation theory and Allen–Feldman sums in our DFT code (100 atoms): 976 s on 16 vCPUs (AMD EPYC)."]}